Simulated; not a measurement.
{"title": "The residual resistivity of ZrSi (CrB type) with vacancies on sites of Si, 6.2 for each 100 of all its sites, which is 12% of its Si sites", "composition, at.%": {"Zr": 53.3, "Si": 46.7}, "the perfect crystal": "ZrSi (CrB type), Cmcm (63)", "series": ["The residual resistivity of ZrSi (CrB type) with vacancies on sites of Si", "The residual resistivity of ZrSi (CrB type) with defects, about 6 for each 100 of all the crystal's sites", "The residual resistivity of silicides with vacancies on sites of Si, about 6 for each 100 of all the crystal's sites"], "method": "The Kubo–Greenwood formula, summed by our own script on the levels and velocities of plane-wave PAW DFT in VASP 6.6.1, in r²SCAN, PBEsol and LDA, all on structures that PBEsol relaxed at 400 eV on 2×2×2 k-points. Each method has one self-consistent run on each cell, on 8 other inequivalent k-points, at 400 eV, with a Gaussian smearing of 0.1 eV and the PBE PAW datasets Si and Zr_sv. The runs have no spin, and no moments were tried. A periodic cell conducts perfectly by itself, so each one's conductivity, as a mean over directions, was summed with an added scattering rate η of 0.1 to 0.5 eV (a Lorentzian's half width), and fitted to 1/(ρ + aη) + cη. The result is the cells' mean ρ, and the extrapolation is our own. The atoms are at rest, so it leaves out phonons, as well as grain boundaries, surfaces, spin–orbit coupling and localisation beyond the cell.", "structures found by": "Three supercells of different shapes each had 96 Zr and 96 Si sites. In each, 12 random Si atoms were taken out. Each cell was shaken and relaxed on the learned potential PET-MAD, and PBEsol then relaxed its atoms and its cell. The disorder is frozen in, and wasn't annealed. We didn't calculate whether the crystal would hold so much, or would hold it in this form, so a real film may instead have other defects, clusters or a second phase.", "our tests": "We compared about 680 of our results with about 3 defects for each 100 sites, in PBEsol, with the dilute limit by another method and program, which they needn't match exactly. In hosts with ample carriers, about 530 defects with no spin gave a median of 0.99 times that limit, with four fifths between 0.78 and 1.22 times, and all between 0.3 and 2.5. Another 70 weak scatterers, whose limit is under 5 µΩ·cm, gave 0.8 to 2.3 times, and 34 that were run with spin 0.2 to 1.9. In semimetals and other hosts with few carriers, 46 gave 0.1 to 3.3 times. That leaves out the cases that we call unresolved and ten whose guests lay in another place, and no larger amount was compared. The functionals share these errors, so their spread is no bound on them.", "lab check": "This method narrowly passed its lab check on crystals. r²SCAN (or PBEsol, for three with moments) was off by a factor of 1.32 on average, where our limit for passing is 1.35, against the measured residual resistivities of 21 crystals with 2 to 26% of vacancies or solutes. It gave 0.6 to 1.3 times the measured value, but 3.5 times for one nitride whose perfect crystal is unstable. It put in the right order all ten pairs that differ only in amount, and whose measured values differ by over 20%. None had interstitials or exchanged atoms, and none was of NiAl, TiN, Ru, Mo, Rh or Ir.", "results": {"r²SCAN": {"the residual resistivity, in µΩ·cm": 150, "the same from each cell alone, µΩ·cm": [140, 159, 153], "the same from η of 0.2 to 0.6 eV, µΩ·cm": 157, "the same for the perfect crystal, which should give zero, µΩ·cm": 5.5, "states at the Fermi level, per eV and atom": 0.5, "the perfect crystal's states there": 0.25}, "PBEsol": {"the residual resistivity, in µΩ·cm": 150, "the same from each cell alone, µΩ·cm": [141, 156, 152], "the same from η of 0.2 to 0.6 eV, µΩ·cm": 155, "the same for the perfect crystal, which should give zero, µΩ·cm": 6.4, "states at the Fermi level, per eV and atom": 0.56, "the perfect crystal's states there": 0.26}, "LDA": {"the residual resistivity, in µΩ·cm": 149, "the same from each cell alone, µΩ·cm": [140, 155, 151], "the same from η of 0.2 to 0.6 eV, µΩ·cm": 154, "the same for the perfect crystal, which should give zero, µΩ·cm": 6.4, "states at the Fermi level, per eV and atom": 0.57, "the perfect crystal's states there": 0.26}}, "the methods' range, as % of their mean": 1, "the resistivity over the number of defects for each 100 of all the sites, µΩ·cm": {"r²SCAN": 24, "PBEsol": 24, "LDA": 24}, "each element's rough share of the states at the Fermi level within the atoms' spheres, in r²SCAN, %": {"Zr": 93, "Si": 7}, "the relaxed cells, in PBEsol": {"density, g/cm³": 5.65, "the perfect crystal's density, g/cm³": 5.74, "swelling over the perfect crystal with as many sites, % by volume (unsure by 0.5 points or more)": -1.4, "the largest principal strain of any cell against the perfect crystal, at equal volumes, % (unsure by up to 2 points)": 0.7, "rms move of the atoms from their sites, Å": 0.05, "shortest and typical distance from an atom of the first element to the nearest of the second, Å": {"Si–Si": [2.39, 2.42], "Si–Zr": [2.67, 2.7], "Zr–Zr": [3.21, 3.32]}}, "the first cell": {"vectors, Å": [[12.936, -4.935, -0.01], [0.009, -0.007, -14.934], [5.544, 14.807, 0.004]], "atoms, Å": [["Si", 1.86, 0.77, -10.26], ["Si", 7.35, 14.02, -8.39], ["Si", 1.85, 0.78, -6.53], ["Si", 7.37, 14.04, -4.67], ["Si", 1.85, 0.69, -2.74], ["Si", 1.85, 0.68, -14.05], ["Si", 7.38, 13.99, -12.12], ["Si", 3.72, 4.24, -8.46], ["Si", 3.72, 5.71, -6.54], ["Si", 3.72, 4.17, -4.66], ["Si", 3.74, 5.71, -2.76], ["Si", 3.71, 4.23, -0.88], ["Si", 3.72, 4.22, -12.1], ["Si", 5.54, 10.57, -10.31], ["Si", 5.56, 9.15, -8.39], ["Si", 5.54, 9.2, -4.73], ["Si", 5.55, 10.64, -2.81], ["Si", 5.56, 9.12, -0.91], ["Si", 5.54, 10.6, -13.97], ["Si", 5.54, 0.75, -10.27], ["Si", 5.55, -0.79, -8.4], ["Si", 5.55, 0.76, -6.53], ["Si", 5.53, -0.79, -4.66], ["Si", 5.55, 0.78, -2.8], ["Si", 5.5, -0.77, -0.93], ["Si", 5.55, 0.8, -13.99], ["Si", 5.52, -0.8, -12.15], ["Si", 7.33, 5.69, -10.31], ["Si", 7.43, 4.15, -8.41], ["Si", 7.38, 5.72, -6.56], ["Si", 7.44, 4.18, -4.67], ["Si", 7.39, 5.71, -2.76], ["Si", 7.43, 4.22, -0.88], ["Si", 7.44, 4.19, -12.17], ["Si", 9.23, 10.57, -10.28], ["Si", 9.22, 9.08, -8.42], ["Si", 9.22, 10.64, -6.54], ["Si", 9.27, 9.1, -4.67], ["Si", 9.22, 10.67, -2.83], ["Si", 9.22, 9.11, -0.93], ["Si", 9.24, 10.57, -13.97], ["Si", 9.26, 0.76, -10.27], ["Si", 9.24, -0.79, -8.4], ["Si", 9.26, 0.77, -6.54], ["Si", 9.24, -0.77, -4.66], ["Si", 9.26, 0.79, -2.8], ["Si", 9.24, -0.76, -0.93], ["Si", 9.26, 0.78, -14.0], ["Si", 9.25, -0.78, -12.14], ["Si", 11.07, 5.63, -10.36], ["Si", 11.1, 4.19, -8.42], ["Si", 11.08, 5.65, -6.5], ["Si", 11.08, 5.65, -2.86], ["Si", 11.09, 4.19, -0.93], ["Si", 11.06, 5.64, -13.94], ["Si", 12.93, 10.62, -10.26], ["Si", 12.96, 9.12, -8.38], ["Si", 12.92, 10.58, -2.84], ["Si", 12.92, 9.1, -0.94], ["Si", 12.92, 10.64, -13.99], ["Si", 12.9, 9.08, -12.13], ["Si", 13.01, 0.78, -10.29], ["Si", 12.94, -0.77, -8.41], ["Si", 12.96, 0.78, -6.55], ["Si", 12.95, -0.76, -4.67], ["Si", 12.97, 0.79, -2.78], ["Si", 12.96, -0.76, -0.92], ["Si", 13.03, 0.79, -13.98], ["Si", 12.96, -0.77, -12.14], ["Si", 14.8, 5.7, -10.27], ["Si", 14.79, 4.14, -8.44], ["Si", 14.82, 5.7, -6.57], ["Si", 14.76, 4.18, -4.68], ["Si", 14.79, 5.73, -2.81], ["Si", 14.79, 4.17, -0.94], ["Si", 14.79, 5.71, -14.02], ["Si", 14.8, 4.16, -12.14], ["Si", 16.62, 10.56, -10.2], ["Si", 16.61, 10.58, -6.58], ["Si", 16.6, 9.11, -4.66], ["Si", 11.06, -4.14, -2.82], ["Si", 16.65, 9.11, -0.95], ["Si", 11.09, -4.17, -14.01], ["Si", 16.64, 9.1, -12.13], ["Zr", 1.87, 3.48, -10.26], ["Zr", 7.37, 11.3, -8.41], ["Zr", 1.87, 3.5, -6.53], ["Zr", 7.38, 11.31, -4.68], ["Zr", 1.87, 3.49, -2.79], ["Zr", 7.39, 11.31, -0.93], ["Zr", 1.89, 3.47, -13.98], ["Zr", 7.39, 11.25, -12.14], ["Zr", 3.75, 8.44, -10.31], ["Zr", 3.7, 1.45, -8.39], ["Zr", 3.7, 8.44, -6.55], ["Zr", 3.69, 1.44, -4.66], ["Zr", 3.71, 8.44, -2.79], ["Zr", 3.69, 1.46, -0.94], ["Zr", 3.73, 8.46, -13.98], ["Zr", 3.69, 1.43, -12.13], ["Zr", 5.52, 13.35, -10.24], ["Zr", 5.54, 6.38, -8.43], ["Zr", 5.49, 13.4, -6.52], ["Zr", 5.56, 6.39, -4.66], ["Zr", 5.53, 13.38, -2.81], ["Zr", 5.58, 6.38, -0.84], ["Zr", 5.55, 13.37, -13.99], ["Zr", 5.48, 6.27, -12.21], ["Zr", 5.57, 3.47, -10.27], ["Zr", 11.09, 11.27, -8.38], ["Zr", 5.56, 3.49, -6.54], ["Zr", 11.09, 11.29, -4.68], ["Zr", 5.57, 3.5, -2.79], ["Zr", 11.07, 11.31, -0.94], ["Zr", 5.56, 3.53, -13.99], ["Zr", 11.07, 11.28, -12.13], ["Zr", 7.36, 8.41, -10.34], ["Zr", 7.4, 1.43, -8.4], ["Zr", 7.39, 8.44, -6.54], ["Zr", 7.41, 1.45, -4.67], ["Zr", 7.38, 8.44, -2.8], ["Zr", 7.4, 1.46, -0.94], ["Zr", 7.39, 8.49, -13.95], ["Zr", 7.41, 1.43, -12.13], ["Zr", 9.23, 13.34, -10.25], ["Zr", 9.24, 6.37, -8.44], ["Zr", 9.23, 13.36, -6.53], ["Zr", 9.23, 6.39, -4.68], ["Zr", 9.22, 13.37, -2.81], ["Zr", 9.24, 6.39, -0.92], ["Zr", 9.22, 13.35, -13.99], ["Zr", 9.18, 6.35, -12.14], ["Zr", 9.25, 3.49, -10.27], ["Zr", 14.76, 11.27, -8.39], ["Zr", 9.27, 3.51, -6.55], ["Zr", 9.21, -3.51, -4.68], ["Zr", 9.26, 3.52, -2.79], ["Zr", 9.22, -3.49, -0.93], ["Zr", 9.28, 3.51, -13.99], ["Zr", 9.24, -3.51, -12.13], ["Zr", 11.08, 8.42, -10.26], ["Zr", 11.11, 1.45, -8.42], ["Zr", 11.11, 8.44, -6.57], ["Zr", 11.11, 1.44, -4.67], ["Zr", 11.09, 8.45, -2.8], ["Zr", 11.11, 1.46, -0.92], ["Zr", 11.07, 8.43, -14.03], ["Zr", 11.12, 1.42, -12.14], ["Zr", 7.39, -1.46, -10.27], ["Zr", 12.92, 6.38, -8.41], ["Zr", 7.39, -1.46, -6.52], ["Zr", 12.93, 6.36, -4.7], ["Zr", 7.39, -1.45, -2.79], ["Zr", 12.91, 6.39, -0.94], ["Zr", 7.39, -1.45, -14.0], ["Zr", 12.95, 6.37, -12.14], ["Zr", 12.94, 3.51, -10.29], ["Zr", 12.93, -3.5, -8.4], ["Zr", 12.95, 3.51, -6.56], ["Zr", 12.93, -3.49, -4.67], ["Zr", 12.94, 3.52, -2.79], ["Zr", 12.93, -3.5, -0.94], ["Zr", 12.95, 3.51, -14.01], ["Zr", 12.94, -3.5, -12.13], ["Zr", 14.78, 8.42, -10.28], ["Zr", 14.81, 1.44, -8.41], ["Zr", 14.83, 8.41, -6.56], ["Zr", 14.8, 1.44, -4.67], ["Zr", 14.76, 8.46, -2.81], ["Zr", 14.83, 1.46, -0.93], ["Zr", 14.78, 8.44, -14.0], ["Zr", 14.92, 1.43, -12.14], ["Zr", 11.1, -1.46, -10.28], ["Zr", 16.67, 6.32, -8.42], ["Zr", 11.09, -1.45, -6.53], ["Zr", 16.63, 6.39, -4.68], ["Zr", 11.1, -1.43, -2.79], ["Zr", 16.64, 6.38, -0.94], ["Zr", 11.11, -1.44, -14.0], ["Zr", 16.63, 6.37, -12.14]]}, "run_times": ["relaxations with the learned potential PET-MAD, and not DFT, 4 runs (180 to 192 atoms): 17 to 526 s each on 4 vCPUs (Intel Xeon).", "PBEsol relaxation, in VASP, 4 runs (180 to 192 atoms): 1,892 to 2,823 s each on 32 vCPUs (AMD EPYC, Intel Xeon).", "r²SCAN single point with optical matrix elements, in VASP, 6 runs (180 to 192 atoms): 1,855 to 4,873 s each on 32 vCPUs (AMD EPYC, Intel Xeon).", "PBEsol single point with optical matrix elements, in VASP, 6 runs (180 to 192 atoms): 1,387 to 2,041 s each on 32 vCPUs (AMD EPYC, Intel Xeon).", "LDA single point with optical matrix elements, in VASP, 6 runs (180 to 192 atoms): 1,353 to 3,095 s each on 32 vCPUs (AMD EPYC, Intel Xeon)."]}